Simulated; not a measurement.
{"formula": "Zr6FePd2", "space_group": "P-62m", "property": "relaxed structure and formation energy", "method": {"name": "r²SCAN", "program": "dft", "known_error": "On alloys and other crystals with few anions or none in our tests, it missed measured formation enthalpies by 0.05 eV per atom and volumes by 1.5% on average. Its competing phases and elements may have used any of our builds. Put on one zero, their energies agreed within 0.13 meV per atom in nine of ten, but about one magnetic run in fifty ended in another state."}, "notes": ["A learned potential took the relaxation's first steps, and DFT finished it. No distortion of lower symmetry was looked for, except any that an order of spins or orbitals brings, so the crystal may be unstable against one.", "The hull is built from a list of measured and predicted phases of these elements, in the same method. Most of those were relaxed by a learned potential and then loosely by DFT, which in a few left the potential's cell as it was.", "In our tests the cohesive energies of 22 transition metals missed by 0.4 eV per atom on average, and a compound carries its elements' errors in proportion.", "The states at the Fermi level are averaged over about 0.1 eV.", "A label such as Zr1 counts that element's sites, in the structure's order.", "The formation energy is relative to ω-Zr (lower in r²SCAN than its usual form), ferromagnetic bcc Fe and fcc Pd (ferromagnetic in r²SCAN, unlike the real metal; the moments lower that metal by about 10 meV per Pd atom).", "Our list of phases has no other structure of this formula, so none was compared.", "r²SCAN puts the magnetic metals Cr, Fe and Co too low in energy beside many of their compounds, so one that has been made can seem unstable, most of all where that element is among its competing phases. In our tests, the formation energies of CoSb, Co₂P, Zr₂Co, HfCo₂, FeGe, FeSi and Cr₃Si lay about 0.1 to 0.2 eV per atom above measured ones, but those of Pt's alloys with Cr or Fe (CrPt₃, FePt, FePt₃ and Fe₃Pt) lay about as far below."], "values": {"formation_energy_eV_per_atom": -0.26, "energy_above_hull_meV_per_atom": 100, "cohesive_energy_eV_per_atom": 5.48, "band_gap_eV": 0.0, "states_at_fermi_level_per_eV_per_atom": 1.02, "unenhanced_sommerfeld_coefficient_mJ_per_K2_per_mol_of_atoms": 2.41, "density_g_per_cm3": 7.69, "volume_Å3_per_atom": 19.59, "magnetic_order": "none", "dimensions_of_bonding": 3, "is_polar": false, "nearest_neighbours_Å": {"Zr–Fe": 2.52, "Zr–Pd": 2.9}, "neighbours": {"Zr1": "4 Pd at 2.90 Å, 1 Fe at 3.19 Å and 8 Zr (2 at 3.21, 4 at 3.23 and 2 at 3.32 Å)", "Zr2": "2 Fe at 2.52 Å (83° apart), 2 Pd at 3.03 Å and 10 Zr at 3.21 to 3.32 Å", "Fe": "9 Zr (6 at 2.52 and 3 at 3.19 Å)", "Pd": "9 Zr (6 at 2.90 and 3 at 3.03 Å) and 2 Pd at 3.32 Å"}, "shortest_distances_of_other_pairs_Å": {"Fe–Fe": 3.32}, "lowest_mixture_of_other_formulas": [{"formula": "Zr2Pd", "space_group": "I4/mmm", "share_of_atoms": 0.667, "formation_energy_eV_per_atom": -0.49, "structure_is_from": "the Materials Project"}, {"formula": "ZrFe2", "space_group": "Fd-3m", "share_of_atoms": 0.167, "formation_energy_eV_per_atom": -0.199, "structure_is_from": "the Materials Project"}, {"formula": "Zr", "share_of_atoms": 0.167}], "energy_above_that_mixture_meV_per_atom": 100}, "structure": {"cell": {"a": 7.83, "c": 3.32}, "sites": [["Zr", "3f", 0.4069, 0, 0], ["Zr", "3g", 0.7584, 0, 0.5], ["Fe", "1a", 0, 0, 0], ["Pd", "2d", "1/3", "2/3", 0.5]], "relaxed_in": "r²SCAN", "before_relaxation": {"source": "a calculated one from the Alexandria database", "space_group": "P-62m", "cell": {"a": 7.873, "c": 3.318}, "sites": [["Zr", "3f", 0.4033, 0, 0], ["Zr", "3g", 0.7557, 0, 0.5], ["Fe", "1a", 0, 0, 0], ["Pd", "2d", "1/3", "2/3", 0.5]]}}, "notes_on_the_results": {"notes": ["This is the lowest state found from 11 collinear starts. With the full k-points, and relaxed only where that promised a gain, this state lies within 0.1 meV per Fe of the state with weak moments."]}, "run_times": {"relaxation_and_ground_state": ["The learned potential PET-OMat, first guess at the structure, which DFT may not use (9 atoms): 11 s on 4 vCPUs (AMD EPYC).", "r²SCAN single point, 15 runs (9 atoms): from 13 s (300 k-points, light settings) to 2.5 min (735 k-points, spin-polarised) on 4 vCPUs (AMD EPYC), summing to 13 min.", "r²SCAN single point, 8 runs (spin-polarised, light settings): from 24 s (18 atoms, 150 k-points) to 4.3 min (36 atoms, 144 k-points) on 16 vCPUs (AMD EPYC), summing to 12 min.", "r²SCAN relaxation (9 atoms, 275 k-points, 5 steps): 19 s on 4 vCPUs (AMD EPYC).", "r²SCAN relaxation, 3 runs (spin-polarised): from 46 s (9 atoms, 275 k-points, 7 steps) to 79 s (18 atoms, 150 k-points, 6 steps) on 16 vCPUs (AMD EPYC), summing to 3.4 min.", "r²SCAN single point with band energies (9 atoms, 300 k-points, bands at 144 k-points): 15 s on 16 vCPUs (AMD EPYC).", "Together these used 5.2 vCPU-hours."]}}